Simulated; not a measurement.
{"material": "ScIr on InAlP₂(001)", "family": "metallic compounds on III–V and II–VI semiconductors", "design": {"semiconductor": "InAlP2", "face": "(001)", "contact": "ScIr"}, "name": "ScIr on InAlP₂(001)", "semiconductor": "InAlP2", "semiconductor_face": "(001)", "contact": "ScIr", "contact_structure": "relaxed from COD 1537629", "contact_space_group": "Pm-3m", "spin": "none, so any magnetic order is left out", "terminating_element": null, "segregated_element": null, "method": "Periodic cells of alternating semiconductor and contact, each with two interfaces and its own orientation of the contact, which takes the strain. The learned potential PET-MAD chose each cell's endings and arrangement. Our DFT code then relaxed all but the semiconductor's middle in r²SCAN (PAW, 480 eV). A barrier joins r²SCAN's Fermi level to the bulk's HSE06 band edges through the electrostatic potential in that middle, with spin–orbit coupling in the valence edge. It and the interface energy are means of the cell's two interfaces. The interface energy is against the bulk semiconductor and the strained contact, whose strain energy is the learned potential's, at the chemical potentials given, which are in the middle of any range that is left free, and against the pure element for any added atoms. That with no reservoir has each cell at the potentials that favour it least, of those that the two crystals allow with the difference between the two mixed elements held as given. A relaxation has settled once its forces are under 0.12 eV/Å and the next step promises under 0.03 eV, or once they are under 0.35 eV/Å and two steps have gained under 0.03 eV.", "check_against_measurements": {"summary": "This method failed its comparison with measurements on such contacts. Against 47 published barriers of cleanly laid contacts on III–V crystals, nearly all pure metals and two on an antimony-covered face, it was 0.30 eV off (root mean square), and 0.19 eV too low on average. The difference between two contacts on one crystal was 0.22 eV off, which is worse than the 0.17 eV of predicting none, though the difference between two semiconductors under one metal did beat that. These compounds, the ordered alloys and interface energies are unchecked. So these values are this method's, and aren't known to be a real contact's.", "properties": {}}, "notes": ["every interface is clean and at 0 K; the search lets the outer 3 to 4 Å of each crystal mix, which for a reactive metal can take up most or all of the contact, as that may be only 11 Å thick", "the search is short and can miss the lowest arrangement, and the barriers have no image lowering or band bending", "the k-mesh is shifted to leave out the zone's centre, so states at a band's very edge aren't sampled; a negative barrier means that the Fermi level lies in the band, and its size is rough", "VASP supplied the band edges' small steps from the k-mesh to the true extrema, and the spin–orbit shift", "the two mixed elements' chemical potentials differ as the energies of formation of InP and AlP do, or as nearly as the contact allows", "InAlP₂ is an ordered crystal, which stands for the alloy with equal parts"], "caution": "Some of these results are doubtful; see the notes after them.", "electron_barrier_eV": 0.94, "hole_barrier_eV": 1.29, "hse06_band_gap_eV": 2.23, "interface_energy_J_per_m2": 0.24, "interface_energy_with_no_reservoir_J_per_m2": 1.52, "values_are": "means over the cells", "cells_without_a_result": 0, "barrier_standard_error_eV": 0.14, "barrier_standard_error_is": "from the 0.14 eV by which such a contact's cells usually scatter", "chemical_potentials_against_the_elements_eV": {"In": -0.36, "Al": -1.1, "P": -0.36, "Sc": -1.14, "Ir": -1.14}, "cells": [{"contact_face": "(100)", "contact_strains_percent": [-1.3, -1.3], "area_angstrom2": 80.5, "formula": "Al20In20Ir32P47Sc41", "electron_barrier_eV": 0.94, "hole_barrier_eV": 1.29, "interface_energy_J_per_m2": 0.24, "k_mesh": [4, 4, 1], "largest_force_eV_per_angstrom": 0.054, "relaxation_settled": true, "thickest_mixed_layer_angstrom": 1.5, "contact_atoms": 73, "contact_atoms_over_3.6_angstrom_from_the_semiconductors": 48, "structure_from_the_learned_potential": {"lattice_angstrom": [[4.012, 8.024, 0.0], [-8.024, 4.012, 0.0], [-0.974, 4.28, 40.035]], "species": ["Sc", "Sc", "Sc", "Sc", "Sc", "Sc", "Sc", "Sc", "Ir", "Ir", "Ir", "Ir", "Ir", "Ir", "Ir", "Ir", "Sc", "Sc", "Sc", "Sc", "Sc", "Sc", "Sc", "Sc", "P", "P", "P", "P", "P", "In", "In", "Sc", "In", "In", "In", "P", "P", "P", "P", "P", "Al", "Al", "Al", "Al", "Al", "P", "P", "P", "P", "P", "In", "In", "In", "In", "In", "P", "P", "P", "P", "P", "Al", "Al", "Al", "Al", "Al", "P", "P", "P", "P", "P", "In", "In", "In", "In", "In", "P", "P", "P", "P", "P", "Al", "Al", "Al", "Al", "Al", "P", "P", "P", "P", "P", "In", "In", "In", "In", "In", "P", "P", "P", "P", "P", "Al", "Al", "Al", "Al", "Al", "P", "P", "P", "P", "P", "P", "P", "Sc", "Sc", "Sc", "Sc", "Sc", "Sc", "Sc", "Sc", "Ir", "Ir", "Ir", "Ir", "Ir", "Ir", "Ir", "Ir", "Sc", "Sc", "Sc", "Sc", "Sc", "Sc", "Sc", "Sc", "Ir", "Ir", "Ir", "Ir", "Ir", "Ir", "Ir", "Ir", "Sc", "Sc", "Sc", "Sc", "Sc", "Sc", "Sc", "Sc", "Ir", "Ir", "Ir", "Ir", "Ir", "Ir", "Ir", "Ir"], "cartesian_positions_angstrom": [[-2.696, 7.04, -16.625], [0.325, 8.046, -16.595], [1.334, 5.027, -16.585], [-1.693, 4.011, -16.582], [-4.714, 3.039, -16.558], [-3.692, 10.069, -16.554], [-0.671, 1.001, -16.541], [-5.697, 6.014, -16.536], [-0.665, 6.018, -14.941], [-1.701, 9.109, -14.936], [-4.693, 8.067, -14.899], [-2.707, 2.01, -14.86], [2.354, 7.027, -14.877], [0.352, 2.993, -14.852], [-3.736, 4.993, -14.865], [-6.71, 4.003, -14.775], [-2.638, 7.029, -13.484], [0.282, 8.046, -13.339], [-1.663, 3.951, -13.312], [1.276, 5.022, -13.259], [-0.679, 1.0, -13.185], [-4.725, 3.035, -13.155], [-5.635, 6.128, -13.106], [-3.746, 9.989, -13.087], [-3.406, 5.146, -11.835], [2.112, 7.159, -11.824], [-1.673, 8.725, -11.692], [-6.629, 4.149, -11.627], [-5.598, 7.948, -11.092], [-0.734, 5.272, -10.883], [-1.885, 2.131, -10.361], [-3.318, 7.201, -10.311], [-1.949, 10.426, -9.766], [-6.117, 5.858, -9.643], [2.129, 6.049, -9.555], [-3.821, 2.091, -8.461], [-0.141, 6.017, -8.402], [-0.185, 1.994, -8.302], [-3.949, 5.98, -8.207], [-3.868, 10.014, -8.135], [-0.014, 8.082, -7.129], [-0.044, 4.021, -7.035], [-3.946, 3.978, -6.987], [-0.003, 0.048, -6.932], [-4.013, 7.955, -6.89], [-5.982, 4.012, -5.701], [1.958, 4.022, -5.704], [1.959, 8.013, -5.731], [-1.986, 4.011, -5.67], [-1.954, 8.027, -5.705], [-2.006, 10.03, -4.14], [-6.018, 6.018, -4.14], [2.006, 6.018, -4.14], [-2.006, 2.006, -4.14], [-2.006, 6.018, -4.14], [0.0, 10.03, -2.588], [-4.012, 6.018, -2.588], [-4.012, 10.03, -2.588], [0.0, 2.006, -2.588], [0.0, 6.018, -2.588], [-4.012, 4.012, -1.294], [-4.012, 8.024, -1.294], [0.0, 0.0, -1.294], [0.0, 4.012, -1.294], [0.0, 8.024, -1.294], [-6.018, 4.012, 0.0], [2.006, 4.012, 0.0], [2.006, 8.024, 0.0], [-2.006, 4.012, 0.0], [-2.006, 8.024, 0.0], [-2.006, 10.03, 1.552], [-6.018, 6.018, 1.552], [2.006, 6.018, 1.552], [-2.006, 2.006, 1.552], [-2.006, 6.018, 1.552], [0.0, 10.03, 3.104], [-4.012, 6.018, 3.104], [-4.012, 10.03, 3.104], [0.0, 2.006, 3.104], [0.0, 6.018, 3.104], [-4.012, 4.012, 4.398], [-4.012, 8.024, 4.398], [0.0, 0.0, 4.398], [0.0, 4.012, 4.398], [0.0, 8.024, 4.398], [-6.01, 4.06, 5.708], [2.004, 3.97, 5.676], [2.009, 7.993, 5.709], [-2.006, 4.019, 5.711], [-2.014, 8.013, 5.682], [-1.982, 10.043, 7.184], [2.002, 5.942, 7.228], [-1.989, 1.993, 7.234], [-2.043, 6.038, 7.268], [-6.039, 6.05, 7.312], [-3.976, 9.999, 8.726], [0.005, 9.942, 8.762], [-0.002, 5.981, 8.782], [-0.03, 2.01, 8.88], [-4.043, 6.032, 8.894], [-4.107, 3.919, 10.03], [3.88, 7.956, 10.078], [-0.435, 4.032, 10.106], [0.218, 7.955, 10.128], [-3.633, 8.074, 10.129], [-6.129, 3.545, 11.345], [-1.648, 7.778, 11.494], [-2.383, 3.846, 11.589], [2.098, 8.195, 11.66], [-5.004, 8.836, 11.882], [0.826, 4.52, 12.018], [-6.583, 5.368, 12.472], [-0.853, 2.315, 13.322], [0.192, 9.209, 13.394], [-1.537, 5.559, 13.393], [-3.752, 11.261, 13.455], [-4.462, 4.255, 13.494], [-2.842, 8.353, 13.644], [1.462, 6.393, 13.645], [-5.663, 7.281, 13.817], [-6.709, 5.194, 15.105], [-1.659, 10.3, 15.133], [0.254, 4.312, 15.14], [-2.656, 3.248, 15.147], [-0.625, 7.351, 15.187], [-3.592, 6.272, 15.195], [2.351, 8.361, 15.196], [-4.684, 9.375, 15.342], [-0.654, 2.3, 16.817], [-4.662, 4.281, 16.834], [-1.638, 5.278, 16.852], [0.35, 9.329, 16.851], [-3.662, 11.336, 16.879], [1.333, 6.312, 16.909], [-2.651, 8.315, 16.911], [-5.698, 7.29, 16.908], [-3.664, 6.291, 18.508], [-2.654, 3.297, 18.515], [0.348, 4.289, 18.539], [-6.674, 5.302, 18.499], [-1.652, 10.322, 18.526], [-0.657, 7.305, 18.531], [2.353, 8.322, 18.53], [-4.673, 9.306, 18.54], [-4.665, 4.297, 20.155], [0.35, 9.312, 20.166], [-0.656, 2.29, 20.16], [-3.666, 11.319, 20.158], [-2.661, 8.303, 20.173], [-1.659, 5.297, 20.168], [1.35, 6.304, 20.18], [-5.67, 7.3, 20.171], [-3.662, 6.299, 21.818], [-2.656, 3.297, 21.803], [0.347, 4.3, 21.812], [-6.674, 5.305, 21.792], [-1.655, 10.309, 21.812], [-0.651, 7.292, 21.83], [2.353, 8.308, 21.819], [-4.67, 9.308, 21.803]]}, "structure_relaxed_in_r2scan": {"lattice_angstrom": [[4.012, 8.024, 0.0], [-8.024, 4.012, 0.0], [-0.977, 4.287, 40.128]], "species": ["Sc", "Sc", "Sc", "Sc", "Sc", "Sc", "Sc", "Sc", "Ir", "Ir", "Ir", "Ir", "Ir", "Ir", "Ir", "Ir", "Sc", "Sc", "Sc", "Sc", "Sc", "Sc", "Sc", "Sc", "P", "P", "P", "P", "P", "In", "In", "Sc", "In", "In", "In", "P", "P", "P", "P", "P", "Al", "Al", "Al", "Al", "Al", "P", "P", "P", "P", "P", "In", "In", "In", "In", "In", "P", "P", "P", "P", "P", "Al", "Al", "Al", "Al", "Al", "P", "P", "P", "P", "P", "In", "In", "In", "In", "In", "P", "P", "P", "P", "P", "Al", "Al", "Al", "Al", "Al", "P", "P", "P", "P", "P", "In", "In", "In", "In", "In", "P", "P", "P", "P", "P", "Al", "Al", "Al", "Al", "Al", "P", "P", "P", "P", "P", "P", "P", "Sc", "Sc", "Sc", "Sc", "Sc", "Sc", "Sc", "Sc", "Ir", "Ir", "Ir", "Ir", "Ir", "Ir", "Ir", "Ir", "Sc", "Sc", "Sc", "Sc", "Sc", "Sc", "Sc", "Sc", "Ir", "Ir", "Ir", "Ir", "Ir", "Ir", "Ir", "Ir", "Sc", "Sc", "Sc", "Sc", "Sc", "Sc", "Sc", "Sc", "Ir", "Ir", "Ir", "Ir", "Ir", "Ir", "Ir", "Ir"], "cartesian_positions_angstrom": [[-2.698, 7.034, -16.65], [0.315, 8.038, -16.629], [1.327, 5.014, -16.606], [-1.69, 4.001, -16.608], [-4.714, 3.019, -16.593], [-3.698, 10.045, -16.587], [-0.679, 0.995, -16.576], [-5.703, 6.016, -16.574], [-0.68, 6.016, -14.965], [-1.702, 9.081, -14.959], [-4.688, 8.051, -14.921], [-2.712, 2.011, -14.903], [2.34, 7.02, -14.925], [0.331, 2.989, -14.884], [-3.736, 4.991, -14.94], [-6.71, 3.992, -14.865], [-2.66, 7.007, -13.462], [0.288, 8.055, -13.353], [-1.688, 3.961, -13.312], [1.274, 5.015, -13.264], [-0.659, 0.979, -13.216], [-4.742, 3.056, -13.179], [-5.641, 6.097, -13.146], [-3.725, 9.982, -13.113], [-3.384, 5.13, -11.696], [2.116, 7.164, -11.791], [-1.667, 8.686, -11.645], [-6.616, 4.138, -11.564], [-5.606, 7.921, -11.116], [-0.692, 5.352, -10.918], [-1.891, 2.12, -10.397], [-3.336, 7.218, -10.27], [-1.936, 10.398, -9.741], [-6.1, 5.872, -9.608], [2.135, 6.021, -9.544], [-3.804, 2.082, -8.452], [-0.151, 6.018, -8.413], [-0.193, 1.982, -8.301], [-3.952, 5.986, -8.163], [-3.863, 9.995, -8.118], [-0.013, 8.079, -7.128], [-0.05, 4.014, -7.052], [-3.946, 3.964, -6.978], [-0.008, 0.043, -6.924], [-4.021, 7.953, -6.859], [-5.986, 4.009, -5.693], [1.942, 4.025, -5.696], [1.955, 8.017, -5.718], [-1.982, 4.012, -5.664], [-1.954, 8.025, -5.695], [-2.006, 10.03, -4.14], [-6.018, 6.018, -4.14], [2.006, 6.018, -4.14], [-2.006, 2.006, -4.14], [-2.006, 6.018, -4.14], [0.0, 10.03, -2.588], [-4.012, 6.018, -2.588], [-4.012, 10.03, -2.588], [0.0, 2.006, -2.588], [0.0, 6.018, -2.588], [-4.012, 4.012, -1.294], [-4.012, 8.024, -1.294], [0.0, 0.0, -1.294], [0.0, 4.012, -1.294], [0.0, 8.024, -1.294], [-6.018, 4.012, 0.0], [2.006, 4.012, 0.0], [2.006, 8.024, 0.0], [-2.006, 4.012, 0.0], [-2.006, 8.024, 0.0], [-2.006, 10.03, 1.552], [-6.018, 6.018, 1.552], [2.006, 6.018, 1.552], [-2.006, 2.006, 1.552], [-2.006, 6.018, 1.552], [0.0, 10.03, 3.104], [-4.012, 6.018, 3.104], [-4.012, 10.03, 3.104], [0.0, 2.006, 3.104], [0.0, 6.018, 3.104], [-4.012, 4.012, 4.398], [-4.012, 8.024, 4.398], [0.0, 0.0, 4.398], [0.0, 4.012, 4.398], [0.0, 8.024, 4.398], [-6.01, 4.059, 5.704], [2.005, 3.968, 5.674], [2.008, 7.999, 5.702], [-2.008, 4.022, 5.706], [-2.015, 8.024, 5.68], [-1.984, 10.049, 7.194], [2.01, 5.946, 7.216], [-1.999, 1.998, 7.234], [-2.043, 6.043, 7.259], [-6.031, 6.046, 7.313], [-3.982, 10.001, 8.731], [0.001, 9.954, 8.776], [0.002, 5.996, 8.756], [-0.036, 2.009, 8.864], [-4.032, 6.037, 8.894], [-4.08, 3.932, 10.043], [3.875, 7.964, 10.074], [-0.398, 4.045, 10.074], [0.217, 7.953, 10.128], [-3.609, 8.074, 10.13], [-6.13, 3.599, 11.315], [-1.645, 7.768, 11.493], [-2.323, 3.848, 11.57], [2.086, 8.194, 11.644], [-4.935, 8.878, 11.885], [0.905, 4.562, 11.933], [-6.605, 5.39, 12.464], [-0.891, 2.31, 13.334], [0.186, 9.166, 13.415], [-1.529, 5.568, 13.399], [-3.762, 11.268, 13.434], [-4.455, 4.263, 13.488], [-2.834, 8.351, 13.647], [1.446, 6.372, 13.657], [-5.668, 7.299, 13.792], [-6.699, 5.205, 15.115], [-1.664, 10.304, 15.139], [0.257, 4.311, 15.184], [-2.667, 3.244, 15.154], [-0.636, 7.331, 15.213], [-3.62, 6.267, 15.207], [2.359, 8.336, 15.205], [-4.688, 9.366, 15.328], [-0.66, 2.292, 16.824], [-4.665, 4.276, 16.835], [-1.649, 5.283, 16.867], [0.344, 9.32, 16.861], [-3.66, 11.336, 16.872], [1.335, 6.31, 16.925], [-2.66, 8.313, 16.913], [-5.698, 7.285, 16.919], [-3.669, 6.29, 18.532], [-2.66, 3.294, 18.533], [0.343, 4.286, 18.556], [-6.677, 5.297, 18.52], [-1.659, 10.318, 18.54], [-0.666, 7.302, 18.553], [2.35, 8.318, 18.546], [-4.675, 9.305, 18.554], [-4.671, 4.294, 20.181], [0.344, 9.308, 20.197], [-0.661, 2.288, 20.194], [-3.671, 11.318, 20.188], [-2.669, 8.303, 20.209], [-1.664, 5.292, 20.208], [1.344, 6.3, 20.217], [-5.679, 7.299, 20.207], [-3.671, 6.296, 21.863], [-2.668, 3.29, 21.851], [0.34, 4.294, 21.864], [-6.681, 5.298, 21.839], [-1.662, 10.308, 21.855], [-0.66, 7.295, 21.873], [2.345, 8.308, 21.858], [-4.674, 9.307, 21.856]]}}], "notes_on_the_results": {"notes": ["in cell 1 the two interfaces together are rich in the semiconductor's anions, as the search could choose among a face's endings and add atoms; a real contact with fewer to draw on could have another barrier", "in its cell the two crystals have mixed, so the interface isn't abrupt: the barrier there is that of the mixed layer found, and not of the contact's own crystal and face, and the interface energy includes the heat of that reaction, as far as this thin cell and short search let it go", "the search could add or remove atoms at the chemical potentials given, as if from a reservoir, and the interface energy includes what that gained; had the two crystals been their only source, with pure elements left over or the alloy's proportions shifted, the same cells would give 1.52 J/m², or less if those elements reacted in turn", "along (001) this ordered alloy is a stack of pure planes, and the search tried only three of each face's four endings, so which parent compound's layer meets the contact, and a surplus of up to a plane, may come from that limit or from only a slight preference"]}, "run_times": ["structure search with the learned potential PET-MAD, 3 runs (152 to 168 atoms): 394 to 923 s each on 16 vCPUs (AMD EPYC, Intel Xeon).", "r²SCAN relaxation in our DFT code (160 atoms): 227 s on 16 vCPUs (AMD EPYC).", "r²SCAN single point in our DFT code (160 atoms): 1,342 s on 16 vCPUs (AMD EPYC)."]}